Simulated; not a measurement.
{"formula": "BaPdZnIn2", "space_group": "P4/nmm", "property": "optical response and colour of a metal", "method": {"name": "r²SCAN", "program": "dft", "known_error": "In our tests on 21 metals, its reflectance near 633 nm missed the measured one by 4 percentage points in the median, but by 19 to 28 in copper, TiN and AuAl₂, and in an earlier test by 38 in VN."}, "notes": ["The spectrum is that of independent particles, without local fields or spin–orbit coupling. The free electrons' damping isn't calculated, but taken as 0.1 eV. The transitions between bands are smeared by 0.1 eV, and their lifetimes, which would smooth peaks and dips, are left out.", "A reflectance is a flat surface's at normal incidence, and the colour is that of its mirror reflection in daylight. They and ε are means over polarisations. The film is free-standing and has that mean ε, and the sunlight is AM1.5G. The sphere is far smaller than the wavelength, and a value for a range is a mean over photon energy.", "The lowest plasmon is taken as the first energy at which ε₁ rises through zero with an ε₂ under 2, or under 5 if that zero is sharp. The strongest peak of energy loss can lie far higher. Over 8 eV ε₁ often grazes zero, so the plasmon can be many eV wide, and another zero could have counted. Its energy hasn't been tested against measurement."], "values": {"unscreened_plasma_energy_of_free_electrons_eV": 4.27, "least_unscreened_plasma_energy_over_polarisations_eV": 2.66, "polarisation_of_plasmon_and_onset": "across c", "lowest_plasmon_eV": 10.43, "interband_onset_eV": null, "reflectance_percent": {"450 nm": 46, "550 nm": 69, "633 nm": 70, "650 nm": 71}, "permittivity_at_633_nm": {"ε1": -13, "ε2": 14}, "interband_ε2": {"0.5 eV": 86, "0.75 eV": 47, "1 eV": 36, "1.25 eV": 29, "1.5 eV": 24, "2 eV": 13, "3 eV": 7.0, "5 eV": 4.6}, "plasmonic_quality_−ε1/ε2_at_633_nm": 0.94, "colour_CIELAB": {"L*": 86, "a*": -3, "b*": 18, "C*": 19}, "sunlight_absorbed_by_an_opaque_piece_percent": 33, "daylight_through_a_10_nm_film_percent": 38, "width_of_hyperbolic_range_eV": 0.0, "absorption_of_a_small_sphere_in_water_um2_per_um3": {"400 to 700 nm": 29, "700 to 1350 nm": 4.4}, "mean_interband_ε2_from_800_to_2500_nm": 40}, "structure": {"origin_choice": 2, "cell": {"a": 4.755, "c": 11.149}, "sites": [["Ba", "2c", 0.25, 0.25, 0.2458], ["Pd", "2c", 0.25, 0.25, 0.6228], ["Zn", "2a", 0.75, 0.25, 0], ["In", "2b", 0.75, 0.25, 0.5], ["In", "2c", 0.25, 0.25, 0.8678]], "relaxed_in": "r²SCAN", "starting_structure": "a calculated one from the Open Quantum Materials Database"}, "ground_state": {"method": "r²SCAN", "program": "dft", "energy_above_hull_meV_per_atom": 102, "magnetic_order": "none"}, "notes_on_the_results": {"notes": ["The free electrons' plasma energy is 4.27 eV (4.9 across c and 2.7 along c). The plasmon is given for light polarised across c, where the crystal conducts best. With the transitions between bands, the lowest plasmon lies at 10.43 eV, where that polarisation's ε₁ rises through zero and ε₂, with the free electrons' part, is 0.85.", "Up to 8 eV, the mean ε₂ of the transitions between bands has a local peak of 8.3 at 3.7 eV. For light polarised across c, the ε₂ of the transitions between bands is already over 1 at 0.3 eV, the lowest energy that is looked at, so no onset is given. A clear window, in which it stays under 1 just above the plasmon, is looked for only where the plasmon lies under 5 eV.", "At 633 nm, depending on the polarisation, it reflects 69% across c and 72% along c, a contrast of 2 points by the unrounded values.", "The absorption of a small sphere of it in water has no strong, clear peak between 0.5 and 5 eV, but rises to 110 μm² per μm³ by 5 eV. The sphere's plasmon needs ε₁ near −3.5 and a small ε₂.", "From 3.27 eV to 3.77 eV, ε₁ is negative for one polarisation and positive for another, and that is the widest of several such stretches. But to count as hyperbolic it has to be larger in size than ε₂ in both, and no such range is 0.05 eV wide. Within that stretch it comes nearest at 3.52 eV, where ε is −1.3 + 7.3i across c and 1.2 + 7.2i along c."]}, "run_times": {"this_property": ["r²SCAN single point with independent-particle optics (10 atoms, 256 k-points, 128-point k-mesh for the optics, 160 bands, k·p interpolation between the k-points): 1.8 min on 4 vCPUs (AMD EPYC)."]}}